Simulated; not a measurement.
{"property": "capture of carriers at a defect's level", "host": "hafnon, HfSiO₄", "formula": "HfSiO4", "space_group": "I4_1/amd", "defect": "vanadium (V, which isn't a vacancy) on a site of Hf", "symbol": "V_Hf", "level": "(-1/-2)", "series": ["Capture at the levels of V_Hf in hafnon, HfSiO₄", "Capture at the (-1/-2) level of V_Hf in hafnon, HfSiO₄, alone and with a neighbouring defect", "Capture at the (-1/-2) level of defects on a site of Hf in hafnon, HfSiO₄", "Capture at the (-1/-2) level of V on a cation's site, in several hosts"], "method": "Every value is calculated by DFT, and not measured, in our plane-wave PAW DFT code. Each is under its method's name: the screened hybrid HSE06; DD-r²SCAN, which is r²SCAN with a share of 1/ε∞ = 0.269 of unscreened exact exchange; the middle-range hybrid HISS; or plain r²SCAN, whose gap is too narrow. The cell has 180 sites, on r²SCAN's lattice, with one mean-value k-point and smooth cutoffs centred on 510 eV (HSE06 and HISS) and 540 eV (DD-r²SCAN and r²SCAN). Each charge's start came from a search of many sites, shapes and spins in r²SCAN and HSE06. HSE06 relaxed those starts. To find two states that a downhill path joins, one charge's structure is then given the other charge and relaxed. Each method relaxed both states at those spins, and followed each along the line through the minima, with closed shells kept unpolarised. Lower electronic states were searched for at both minima's structures, and not at the other points. The points take a looser SCF tolerance than the default, which moved a test's energy by under 0.2 meV. Where the carrier leaves its orbital on the defect, the difference of the two curves is extended as a straight line. Levels have Kumagai and Oba's correction (Phys. Rev. B 89, 195205), and count from that method's own band edges. The ions beyond the cell are added, as a second vibration that a point charge displaces, to the relaxation energies, Huang–Rhys factors, light, barriers and cross-sections. Cross-sections follow Alkauskas, Yan and Van de Walle (Phys. Rev. B 90, 075202), on each method's anharmonic curves. All take HSE06's electron–phonon coupling with the bands within 26 meV of the edge, uncorrected for the cell's charge, and a point charge's Sommerfeld factor at HSE06's harmonic mean mass. That analysis is by our own code. There is no spin–orbit coupling, dispersion term, vibrational entropy or narrowing of the gap by vibrations.", "lab_check": {"result": "This kind missed most of the marks that were set before it was compared with measurements. Only its levels passed. The figures are HSE06's, mostly for Si, Ge and GaN, and no gate oxide or silicon nitride was checked.", "levels": "Passed in HSE06 and DD-r²SCAN, and missed in the other two. 55 of 57 were found, and missed by 0.13 eV on average (10% of the gap), and by up to 0.67. DD-r²SCAN's missed by 0.13, HISS's by 0.18 and r²SCAN's by 0.28. Differences within a host missed by 0.14 eV, which is 90% of their mean size, though those over 0.2 eV had the right sign in 93% of pairs. The only three in oxides (Ga₂O₃ and ZnO) were all about 0.4 eV too shallow (34 to 71% of their depth). HSE06's gaps of GaN and AlN are 8% too narrow, and the other hybrids' 5 to 16% too wide. Oxides' gaps may be further off.", "relaxation_energies": "Missed. 20 were too large by 0.17 eV on average (53% of the measured mean), as an offset and not a factor, and the other hybrids' were larger still. In GaN about 0.07 eV of that comes from how the measured ones are defined. Changes within a host were good to 28%, and those over 0.1 eV had the right sign in 96% of pairs. Ten phonon energies were 37% too low, largely as they leave out the ions beyond the cell.", "light": "Missed. All 16 energies were too low, by 0.45 eV on average (17%; DD-r²SCAN's missed by 12% and HISS's by 11%) and by up to 1.3 in ZnO, though changes over 0.2 eV within a host all had the right sign. Ten widths in GaN were within 11% on average, but their order was unreliable.", "cross_sections": "Missed badly. 30 of 44 got a value. The 16 that release under three times their relaxation energy were off by a median factor of 10, and by up to 10⁵. The other 14 were off by a median factor of about 6,000, and by up to 10¹⁰ or more, nearly all too low, as were all 7 at attractive centres.", "barriers": "Missed. The cross-sections' own had a value for only 11, which missed by 0.02 eV on average, or as much as their size. Of the 16 classical barriers on the curves, 8 were under 0.1 eV, and the rest were 0.12 to 2.3 eV. So a high barrier or a small cross-section here doesn't show that the real capture is slow."}, "known_error": "A random sample, of 69 levels of 25 defects, was repeated in HSE06 in a cell about twice as large, at one k-point. In gaps over 2 eV the levels moved by 0.3% of the gap on average, the relaxation energies by 1.5% of their mean and the barriers by 5% of theirs. In narrower gaps those were 1.3%, 7% and 27%, the last mostly in a few cases. Cross-sections typically moved under twofold, but at worst by over 10⁵ (in Ge). By the later, fuller set of those repeats, about one in nine distances between the minima, and one in seven Huang–Rhys factors, moved by 10% or more. Searching 26 crossings in all coordinates changed their barriers by about 20% of their mean, and lowered 5 by over 0.1 eV. In a small cell, VASP's HSE06 repeated 172 sums of the two relaxation energies to 0.3% of their mean in the wider gaps, and to 0.5% in the narrower. In one more it ended in another electronic state, and was 55% higher. A barrier that rests on an extended curve is rough. Searching 47 defects again, with three times the random moves, found a state that was over 0.1 eV lower at 5 of their 154 stable charges (3%), all in oxides.", "definitions": "Q is the mass-weighted distance along the straight line from the higher charge's minimum (x = 0) to the lower's (x = 1). A charge's relaxation energy is its energy at the other's structure above its own minimum. Its phonon energy is from the cell's curvature along Q about that minimum, and its Huang–Rhys factor counts the phonons in its relaxation. A barrier on the curves is the least classical energy at which the two states meet, with the carrier at its band's edge. Tunnelling or a crossing off the line can make a real activation energy far lower, and a repulsive centre's field adds to it. Marcus's is (released − λ)²/4λ, for the mean relaxation energy λ, where the two are within twofold. A capture is inverted if it releases more than the final charge's relaxation energy. Light's energies are vertical ones, between the level and that band's edge. They're given where they lie in the gap and both charges keep the carrier on the defect, and don't show that it glows. A width is at half height, for a Gaussian. It takes one vibration along the line for all those in the cell, and so is narrower than they would give wherever soft and stiff ones both take part. A cross-section is for direct capture by many phonons alone, into one final structure, and is the coefficient over √(3kT/m), with the density-of-states mass. It leaves out capture through excited or hydrogen-like states, other vibrations, Auger capture and light, so a real one can be far larger. The carrier is taken to be in its band, though many oxides trap holes by themselves. A host's atom between the sites, with an empty site beside it, has sometimes just swung aside by about 1 Å, with its bonds whole. A small v is a vacancy.", "band_gap_eV": {"HSE06": 7.24, "DD-r²SCAN": 8.59, "HISS": 8.21, "r²SCAN": 5.99}, "level_above_valence_band_eV": {"HSE06": 5.16, "DD-r²SCAN": 5.68, "HISS": 5.63, "r²SCAN": 4.45}, "distance_between_the_minima_u½Å": {"HSE06": 2.44, "DD-r²SCAN": 2.41, "HISS": 2.38, "r²SCAN": 2.41}, "longest_move_of_an_atom_Å": {"HSE06": 0.28, "DD-r²SCAN": 0.27, "HISS": 0.27, "r²SCAN": 0.28}, "part_of_each_relaxation_energy_from_ions_beyond_the_cell_eV": 0.31, "states": [{"charge": -1, "net_spin_μB": 2, "structure_in_HSE06": "One V lies on an 8-fold site of Hf, with 7 O at 2.01 to 2.28 Å.", "relaxation_energy_eV": {"HSE06": 1.17, "DD-r²SCAN": 1.22, "HISS": 1.24, "r²SCAN": 1.11}, "phonon_energy_meV": {"HSE06": 39, "DD-r²SCAN": 40, "HISS": 41, "r²SCAN": 38}, "Huang_Rhys_factor": {"HSE06": 26.0, "DD-r²SCAN": 26.0, "HISS": 26.0, "r²SCAN": 24.0}}, {"charge": -2, "net_spin_μB": 3, "structure_in_HSE06": "One V lies 0.31 Å from an 8-fold site of Hf, with 8 O at 2.12 to 2.74 Å and 1 Si at 2.73 Å.", "relaxation_energy_eV": {"HSE06": 1.33, "DD-r²SCAN": 1.38, "HISS": 1.4, "r²SCAN": 1.21}, "phonon_energy_meV": {"HSE06": 36, "DD-r²SCAN": 37, "HISS": 38, "r²SCAN": 35}, "Huang_Rhys_factor": {"HSE06": 32.0, "DD-r²SCAN": 32.0, "HISS": 32.0, "r²SCAN": 29.0}}], "electron_capture": {"reaction": "V_Hf(-1) + e⁻ → V_Hf(-2)", "centre": "repulsive", "energy_released_eV": {"HSE06": 2.08, "DD-r²SCAN": 2.9, "HISS": 2.58, "r²SCAN": 1.55}, "barrier_rests_on_an_extended_curve_in": "HSE06, DD-r²SCAN, HISS and r²SCAN", "barrier_on_the_curves_eV": {"r²SCAN": 0.03}, "Marcus's_barrier_eV": {"HSE06": 0.14, "DD-r²SCAN": 0.49, "HISS": 0.3, "r²SCAN": 0.03}, "emitted_light_eV": {"HSE06": 0.75, "DD-r²SCAN": 1.53, "HISS": 1.18, "r²SCAN": 0.34}, "its_width_at_0_K_eV": {"DD-r²SCAN": 0.65, "HISS": 0.66}, "absorbed_light_that_frees_the_carrier_eV": {"HSE06": 3.25, "DD-r²SCAN": 4.13, "HISS": 3.82, "r²SCAN": 2.65}, "doubts_on_the_cross_section": "A point charge overstates the repulsion of so heavy or weakly screened a carrier.", "direct_multiphonon_cross_section_at_300_K_cm²": {"HSE06": 2.5e-21, "DD-r²SCAN": 2.8e-24, "HISS": 1.1e-22, "r²SCAN": 1.8e-20}, "its_range_among_the_hybrids_in_decades": 3.0, "in_HSE06": {"coupling_eV_per_u½Å": 0.0034, "coupling_taken_at": "V_Hf(-2)", "Sommerfeld_factor_at_300_K": 8.7e-05, "coefficient_at_300_K_cm³_per_s": 1.2e-14, "cross_section_cm²": {"150 K": 9e-23, "450 K": 1.5e-20}, "its_activation_energy_near_300_K_eV": 0.12}}, "hole_capture": {"reaction": "V_Hf(-2) + h⁺ → V_Hf(-1)", "centre": "attractive", "energy_released_eV": {"HSE06": 5.16, "DD-r²SCAN": 5.68, "HISS": 5.63, "r²SCAN": 4.45}, "barrier_rests_on_an_extended_curve_in": "HSE06, DD-r²SCAN, HISS and r²SCAN", "barrier_on_the_curves_eV": {"HSE06": "over 2.5", "DD-r²SCAN": "over 2.5", "HISS": "over 2.5", "r²SCAN": "over 2.5"}, "Marcus's_barrier_eV": {"HSE06": "over 2.5", "DD-r²SCAN": "over 2.5", "HISS": "over 2.5", "r²SCAN": 2.33}, "emitted_light_eV": {"HSE06": 3.99, "DD-r²SCAN": 4.46, "HISS": 4.39, "r²SCAN": 3.34}, "its_width_at_0_K_eV": {"HSE06": 0.53, "DD-r²SCAN": 0.56, "HISS": 0.56, "r²SCAN": 0.53}, "absorbed_light_that_frees_the_carrier_eV": {"HSE06": 6.49, "DD-r²SCAN": 7.06, "HISS": 7.03, "r²SCAN": 5.66}, "doubts_on_the_cross_section": "In HSE06 the capture releases over three times its relaxation energy, where one vibration gives far too little, and other routes usually take over. The coupling along the line is very weak, as it is where symmetry forbids it, so other vibrations, or a band just past the edge, may carry the capture. An attractive centre often captures much faster through its hydrogen-like states.", "direct_multiphonon_cross_section_at_300_K_cm²": {"HSE06": "under 1e-24", "DD-r²SCAN": "under 1e-24", "HISS": "under 1e-24", "r²SCAN": "under 1e-24"}, "in_HSE06": {"coupling_eV_per_u½Å": 0.0026, "coupling_taken_at": "V_Hf(-1)", "Sommerfeld_factor_at_300_K": 42.0}}, "agreement_between_methods": {"the_level_lies": {"in the gap's upper half": "HSE06, DD-r²SCAN, HISS and r²SCAN"}, "the_lower_barrier_on_the_curves_is": {"the electron's": "HSE06, DD-r²SCAN, HISS and r²SCAN"}, "the_electron's_capture_is": {"inverted": "HSE06, DD-r²SCAN, HISS and r²SCAN"}, "the_hole's_capture_is": {"inverted": "HSE06, DD-r²SCAN, HISS and r²SCAN"}, "range_of_λ_among_the_hybrids_as_percent_of_its_mean": 5}, "atoms_in_HSE06": {"orbital_that_takes_the_carrier": "By Löwdin's projections at x = 0.5 and one k-point, which can make like atoms differ, it has 86% on V1 (mostly d), and 0% on the half of the atoms that is furthest from the defect.", "bonds_and_near_distances_that_change_most_Å_from_-1_to_-2": ["O7–V1 2.279 → 2.744", "O2–V1 2.102 → 2.222", "O3–V1 2.103 → 2.219", "O1–V1 2.010 → 2.121", "Hf2–O7 2.106 → 2.003", "Hf1–O2 2.225 → 2.165"], "columns": "atom | place at x = 0, in Å from the defect's middle | move to x = 1, in Å | moments at x = 0 and 1, in μB | Bader charges likewise", "nearest_atoms": ["V1 | 0.00 0.00 0.00 | 0.00 -0.11 -0.15 | 1.84 2.67 | 2.10 1.60", "O1 | 0.00 1.99 -0.26 | 0.00 0.02 0.03 | 0.03 0.03 | -1.52 -1.55", "O2 | -2.03 -0.11 0.54 | -0.08 0.01 0.00 | 0.01 0.03 | -1.53 -1.55", "O3 | 2.03 -0.11 0.54 | 0.08 0.01 0.00 | 0.01 0.03 | -1.53 -1.55", "O4 | -1.21 -0.08 -1.77 | -0.06 -0.03 -0.12 | 0.01 0.03 | -1.52 -1.55", "O5 | 1.21 -0.08 -1.77 | 0.06 -0.03 -0.12 | 0.01 0.03 | -1.52 -1.55", "O6 | 0.00 -2.15 -0.22 | 0.00 -0.08 -0.02 | 0.02 0.03 | -1.54 -1.55", "O7 | 0.00 1.05 2.02 | 0.00 0.15 0.24 | 0.00 0.02 | -1.53 -1.55", "O8 | 0.00 -1.46 2.28 | 0.00 0.04 -0.02 | 0.02 0.02 | -1.54 -1.55", "Hf1 | -3.25 -0.11 -1.32 | 0.01 0.00 0.01 | 0.00 0.01 | 2.85 2.84", "Hf2 | 0.00 3.12 1.63 | 0.00 -0.01 0.00 | 0.01 0.01 | 2.85 2.84"]}, "curves_in_HSE06": {"columns": "x | Q in u½Å | the cell's energy in eV above its own minimum, of V_Hf(-1) | of V_Hf(-2). Brackets mark a point that the curve leaves out, as one charge's electrons are changing their state there or before it, and a dash one that wasn't obtained.", "points": ["-1.22 | -2.98 | 2.671 | –", "-0.97 | -2.36 | 1.458 | –", "-0.69 | -1.68 | 0.648 | –", "-0.38 | -0.93 | 0.174 | (1.802)", "0.00 | 0.00 | 0.000 | 1.021", "0.25 | 0.61 | 0.063 | 0.557", "0.50 | 1.22 | 0.237 | 0.241", "0.75 | 1.83 | 0.509 | 0.059", "1.00 | 2.44 | 0.868 | 0.000", "1.38 | 3.37 | (1.535) | 0.131", "1.82 | 4.45 | – | 0.589", "2.28 | 5.57 | – | 1.391", "2.77 | 6.76 | – | 2.593"]}, "host_crystal": {"primitive_cell_Å": ["3.2906 3.2906 2.9854", "-3.2906 -3.2906 2.9854", "3.2906 -3.2906 -2.9854"], "supercell_matrix": [[3, 1, 1], [-1, 0, 2], [-2, -3, -2]], "nearest_image_Å": 13.7, "means_over_directions_in_r²SCAN": {"optical_permittivity": 3.72, "static_permittivity": 11.6, "mean_longitudinal_optical_phonon_meV": 95}, "masses_of_one_band_and_valley_in_HSE06": {"electron": {"density_of_states": 6.1, "harmonic_mean": 2.6}, "hole": {"density_of_states": 3.6, "harmonic_mean": 2.3}}}, "run_times": ["HSE06 relaxation and search for lower electronic states in our DFT code, 3 runs (180 atoms): 34 to 58 s each on one H100.", "HSE06 in our DFT code: both charges' relaxations, the points of both curves, and the searches for lower electronic states (180 atoms): 368 s on one H100.", "HSE06 relaxation of the perfect supercell, and band edges in the primitive cell, in our DFT code (180 atoms): 23 s on one H200.", "HSE06 electron–phonon couplings with the band edges in our DFT code (180 atoms): 358 s on one H100.", "DD-r²SCAN in our DFT code: both charges' relaxations, the points of both curves, and the searches for lower electronic states (180 atoms): 547 s on one H100.", "DD-r²SCAN relaxation of the perfect supercell, and band edges in the primitive cell, in our DFT code (180 atoms): 21 s on one H200.", "HISS in our DFT code: both charges' relaxations, the points of both curves, and the searches for lower electronic states (180 atoms): 459 s on one H100.", "HISS relaxation of the perfect supercell, and band edges in the primitive cell, in our DFT code (180 atoms): 57 s on one H200.", "r²SCAN in our DFT code: both charges' relaxations, the points of both curves, and the searches for lower electronic states (180 atoms): 1,899 s on 32 vCPUs (AMD EPYC 9755).", "r²SCAN relaxation of the perfect supercell, and band edges in the primitive cell, in our DFT code (180 atoms): 29 s on 32 vCPUs (AMD EPYC)."]}